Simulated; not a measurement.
{"formula": "AgRuO4", "space_group": "I4_1/a", "property": "dielectric response", "method": {"name": "PBEsol+U (U = 3.5 eV on Ru) perturbation theory, at 0 K", "program": "dft", "known_error": "In our tests of PBEsol on magnetic insulators, nearly all with a U, the electronic permittivity was typically 17% above the measured one (17 crystals, whose mean errors ran from 5 to 40%), and the static one typically 15% off, mostly too high, and at worst by about 43% (19, many measured at room temperature), but no tested crystal had a moment on a 4d or 5d metal."}, "notes": ["HSE06, or a U, can also open a gap in a crystal that is really a metal, and an insulator's response then doesn't apply to it.", "The remaining notes are on the crystal's structure and ground state.", "Without a U, r²SCAN can turn an insulating oxide or halide with moments into a metal.", "r²SCAN can give a metal moments that are too large, or that the real one lacks, and can choose the wrong order."], "caution": "The crystal's structure or ground state is in some doubt; see the notes after the results.", "structure": {"origin_choice": 2, "cell": {"a": 5.134, "c": 11.762}, "sites": [["Ag", "4a", 0, 0.25, 0.125], ["Ru", "4b", 0, 0.25, 0.625], ["O", "16f", 0.1514, 0.0077, 0.7047]], "relaxed_in": "r²SCAN", "starting_structure": "a calculated one from the Materials Project"}, "values": {"static_permittivity": null, "electronic_permittivity": null, "ionic_permittivity": null, "refractive_index": null, "principal_refractive_indices": null, "birefringence": null, "reflectance_below_the_gap": null, "electronic_polarisability_Å3_per_formula_unit": null, "static_permittivity_tensor": null, "electronic_permittivity_tensor": null, "born_charges_e": null, "infrared_active_frequencies_cm-1": null, "permittivity_that_each_adds": null, "other_optical_frequencies_cm-1": null, "highest_polar_longitudinal_frequency_cm-1": null}, "ground_state": {"method": "r²SCAN", "program": "dft", "energy_above_hull_meV_per_atom": 15, "magnetic_order": "antiferromagnetic"}, "notes_on_the_results": {"notes": ["No permittivity is given. In r²SCAN the gap is under 0.3 eV, so the crystal was relaxed again in PBEsol+U, with a U of 3.5 eV on Ru. These results are for that crystal, and the structure that is given is the one from which it began. The new cell is 4.1% smaller. In PBEsol+U the crystal has no gap, so it screens a steady field completely.", "The crystal has no gap in r²SCAN, and a separate run found one of 0.77 eV in HSE06. In our tests on eight semiconductors of Ru or Ir, HSE06's gaps were 0.3 eV wider than measured on average, and r²SCAN's were the nearer in six.", "The remaining notes are on the crystal's structure and ground state.", "In its magnetic order, a distortion strains the crystal by up to 0.3%, which is averaged out in the structure that is given."]}, "run_times": {"this_property": ["PBEsol+U single point, 3 runs: from 8 s (12 atoms, 600 k-points) to 29 s (24 atoms, 300 k-points) on 16 vCPUs, summing to 51 s.", "PBEsol+U relaxation (24 atoms, 144 k-points, 8 steps): 89 s on 16 vCPUs (Intel Xeon).", "PBEsol+U single point with band energies (12 atoms, 600 k-points, bands at 430 k-points): 12 s on 16 vCPUs (AMD EPYC).", "Together these used 41 vCPU-minutes."]}}